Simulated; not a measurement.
{"film": "amorphous In–Ga–Zn oxide (In:Ga:Zn = 4:1:1)", "defect": "none", "method": "Plane-wave PAW DFT in VASP 6.6.1, with the potentials In_d, Ga_d_GW, Zn, O and H, at 450 eV, in a periodic amorphous cell of about 72 metal atoms, made self-consistent at the one k-point (¼, ¼, ¼). Each run begins with a rough one in PBEsol, which in a charged cell gives a BRMIX warning, as it starts from neutral atoms. Every run is a single point at a structure that r²SCAN relaxed in our DFT code, in a cell that a learned potential had quenched. The O K edge is the absorption of X-rays by one O's 1s electron, in the dipole approximation, as the mean of three polarisations. The cell is made self-consistent, without spin, with a whole 1s electron or half of one taken from that O and from the cell, in the meta-GGA r²SCAN or LAK. With that density held, the empty levels are found at four special k-points. A line's energy is its level, plus the cost in total energy of the whole hole in the same functional, plus one constant for each method, which puts crystalline ZnO's highest peak at 537.6 eV, the median of seven published spectra, which span 1.1 eV. Lines are Gaussians, 1 eV wide at half height, and there are no vibrations or excitations of a second electron. Everything is for 528 to 548 eV. The edge is where the cross-section first reaches 0.25 Mb, the mean energy is weighted by it, and a peak is a maximum that stands out by 3% of the highest. An initial-state shift is the depth of r²SCAN's 1s level with no hole, less the mean in the perfect cell. The O were drawn at random. In, Ga and Zn count as bonded to O within 2.65, 2.35 and 2.5 Å, and to H within 2.45, 2.2 and 2.25, and H to O within 1.3.", "film's_making": "The film is modelled by 7 cubic, periodic and stoichiometric cells of 174 atoms, with no surface and no hydrogen of their own. A learned potential cooled each from a melt, at 10 K/ps from 1,900 to 700 K, at no pressure. 1 more of this film's cells was dropped for beginning to crystallise. r²SCAN relaxed the cells to zero pressure, though a cube keeps a shear stress of about 1 GPa, and aged them: it put a vacancy (neutral, and +2) or a proton at each O, or a hydride beside each metal atom, relaxed, undid that and relaxed again, and kept any form that was over 0.04 eV lower with no O–O or metal–metal bond. A wider search can still find lower ones. A sputtered or ALD film isn't made so, and its structure may differ.", "known_errors": "At three sites in r²SCAN with a whole hole, a 3×3×3 mesh in place of the four k-points changed the cross-section by 1% on average, and moved the edge and peaks by at most 0.1 eV, though a faint peak can come or go. No larger cell was tried, and no second code has repeated a spectrum.", "lab_check": "Six measured peaks of crystalline β-Ga₂O₃, In₂O₃ and Mg(OH)₂ were compared with our nearest ones. On the scale that we had fixed beforehand, from the highest peaks of ZnO and MgO, r²SCAN's with a whole hole were 1.0 eV off on average, or 30% of the peaks' spacing, which misses our bar of 15%. That matched different peaks of MgO, so after seeing the spectra we set the scale here on ZnO alone. On it the miss is 0.5 eV (15%) with a whole hole in either functional, which is no fresh test. Half a hole does as well on the oxides, but gives no separate first peak in the hydroxide. The heights weren't checked, and we found no measured spectrum of a film like these or of a defect.", "summary_of": "O K edges", "density_g/cm³": 6.37, "cells": 7, "the edge of an O drawn at random, in eV": {"values": 56, "mean": {"r²SCAN, whole hole": 531.82, "r²SCAN, half a hole": 531.72, "LAK, whole hole": 531.77}, "standard_deviation": {"r²SCAN, whole hole": 0.43, "r²SCAN, half a hole": 0.5, "LAK, whole hole": 0.44}, "least": {"r²SCAN, whole hole": 530.9, "r²SCAN, half a hole": 530.66, "LAK, whole hole": 530.85}, "most": {"r²SCAN, whole hole": 532.75, "r²SCAN, half a hole": 533.05, "LAK, whole hole": 532.73}, "mean_by_the_atom's_neighbours,_or_for_a_hydroxyl's_H_by_its_O's": {"In2Ga (9 values)": {"r²SCAN, whole hole": 531.9, "r²SCAN, half a hole": 531.87, "LAK, whole hole": 531.86}, "In2GaZn (3 values)": {"r²SCAN, whole hole": 531.92, "r²SCAN, half a hole": 531.81, "LAK, whole hole": 531.88}, "In2Zn2 (3 values)": {"r²SCAN, whole hole": 532.06, "r²SCAN, half a hole": 531.96, "LAK, whole hole": 532.02}, "In3 (6 values)": {"r²SCAN, whole hole": 531.21, "r²SCAN, half a hole": 531.04, "LAK, whole hole": 531.16}, "In3Ga (4 values)": {"r²SCAN, whole hole": 532.03, "r²SCAN, half a hole": 531.95, "LAK, whole hole": 532.02}, "In3Zn (12 values)": {"r²SCAN, whole hole": 531.68, "r²SCAN, half a hole": 531.55, "LAK, whole hole": 531.65}, "In4 (8 values)": {"r²SCAN, whole hole": 531.49, "r²SCAN, half a hole": 531.32, "LAK, whole hole": 531.45}, "InGaZn (3 values)": {"r²SCAN, whole hole": 532.25, "r²SCAN, half a hole": 532.17, "LAK, whole hole": 532.19}}}, "the mean energy of an O drawn at random, in eV": {"values": 56, "mean": {"r²SCAN, whole hole": 538.33, "r²SCAN, half a hole": 538.54, "LAK, whole hole": 538.3}, "standard_deviation": {"r²SCAN, whole hole": 0.3, "r²SCAN, half a hole": 0.36, "LAK, whole hole": 0.29}, "least": {"r²SCAN, whole hole": 537.66, "r²SCAN, half a hole": 537.66, "LAK, whole hole": 537.65}, "most": {"r²SCAN, whole hole": 539.0, "r²SCAN, half a hole": 539.32, "LAK, whole hole": 538.94}, "mean_by_the_atom's_neighbours,_or_for_a_hydroxyl's_H_by_its_O's": {"In2Ga (9 values)": {"r²SCAN, whole hole": 538.38, "r²SCAN, half a hole": 538.63, "LAK, whole hole": 538.34}, "In2GaZn (3 values)": {"r²SCAN, whole hole": 538.14, "r²SCAN, half a hole": 538.38, "LAK, whole hole": 538.1}, "In2Zn2 (3 values)": {"r²SCAN, whole hole": 538.36, "r²SCAN, half a hole": 538.62, "LAK, whole hole": 538.32}, "In3 (6 values)": {"r²SCAN, whole hole": 538.09, "r²SCAN, half a hole": 538.18, "LAK, whole hole": 538.06}, "In3Ga (4 values)": {"r²SCAN, whole hole": 538.49, "r²SCAN, half a hole": 538.72, "LAK, whole hole": 538.5}, "In3Zn (12 values)": {"r²SCAN, whole hole": 538.25, "r²SCAN, half a hole": 538.42, "LAK, whole hole": 538.23}, "In4 (8 values)": {"r²SCAN, whole hole": 538.12, "r²SCAN, half a hole": 538.26, "LAK, whole hole": 538.12}, "InGaZn (3 values)": {"r²SCAN, whole hole": 538.66, "r²SCAN, half a hole": 538.95, "LAK, whole hole": 538.63}}}, "film's_spectrum,_as_the_mean_of_56_O": {"cross-section_in_Mb_at_every_0.5_eV_from_528_eV": {"r²SCAN, whole hole": "0.00 0.00 0.00 0.00 0.01 0.03 0.08 0.19 0.35 0.56 0.77 0.91 0.92 0.87 0.78 0.71 0.71 0.72 0.73 0.74 0.74 0.72 0.69 0.66 0.61 0.55 0.49 0.44 0.39 0.36 0.34 0.32 0.32 0.31 0.31 0.31 0.31 0.31 0.32 0.33 0.34", "r²SCAN, half a hole": "0.00 0.00 0.00 0.01 0.02 0.06 0.13 0.23 0.37 0.55 0.75 0.89 0.92 0.90 0.85 0.81 0.81 0.83 0.87 0.90 0.90 0.89 0.88 0.85 0.80 0.72 0.65 0.57 0.51 0.46 0.42 0.40 0.39 0.38 0.36 0.36 0.35 0.35 0.36 0.37 0.38", "LAK, whole hole": "0.00 0.00 0.00 0.00 0.01 0.04 0.09 0.20 0.36 0.56 0.76 0.89 0.91 0.86 0.77 0.71 0.69 0.69 0.69 0.70 0.70 0.68 0.66 0.63 0.58 0.53 0.48 0.43 0.39 0.36 0.34 0.32 0.31 0.31 0.31 0.30 0.30 0.31 0.32 0.33 0.34"}, "peaks_in_eV_(and_Mb)": {"r²SCAN, whole hole": "533.8 (0.93), 537.6 (0.74)", "r²SCAN, half a hole": "533.9 (0.92), 537.8 (0.90)", "LAK, whole hole": "533.8 (0.91)"}, "edge_eV": {"r²SCAN, whole hole": 531.71, "r²SCAN, half a hole": 531.6, "LAK, whole hole": 531.66}, "mean_energy_eV": {"r²SCAN, whole hole": 538.33, "r²SCAN, half a hole": 538.54, "LAK, whole hole": 538.31}}}